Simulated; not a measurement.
{"step": "CHCHCCH* → CHCCHC* + H*", "face": "Ir(100)", "about": "Part of a network of reactions for the thermal atomic layer deposition of Ir on itself. The slab was cut from the crystal at rev-vdW-DF2's lattice (a = 3.859 Å), and is 7.7 Å thick, with its lowest 60% of atoms held. In rev-vdW-DF2 its surface energy is 22% above that of the lowest face that was tried, (111). In rev-vdW-DF2's tests of this slab with Cl, CO and an adatom, a finer k-mesh than the energies' moved an energy of adsorption by up to 0.009 eV (0.5%), a wider cell (where the site was the same) by 0.02 eV (0.9%), and more held layers by 0.06 eV (3.3%), where the percentages are of those energies' mean size. This face is as it was cut. A real clean Ir(100) takes on a denser, nearly hexagonal top layer, which many adsorbates undo, and which wasn't calculated.", "method": "Plane-wave PAW DFT in our DFT code. rev-vdW-DF2 made the structures and vibrations, from starts that learned potentials proposed, and r²SCAN+rVV10, optB88-vdW and RPBE are single points on those structures. optB88-vdW is close kin to rev-vdW-DF2, so their agreement shows little, and RPBE has no dispersion, so it binds large fragments too weakly. A star marks what is adsorbed. Each fragment is alone in its cell on a clean face, where a film that grows is crowded and rough. Energies are electronic, with no zero-point energy unless they say so. The slab is Ir80, with its lowest 48 atoms held, in a cell of 1.19 nm² by 25 Å, with a dipole correction. Its k-mesh is 2×2 shifted for structures and 3×3 shifted for energies, which are extrapolated from a Gaussian smearing of 0.2 eV. Each energy had a search for lower electronic states. rev-vdW-DF2's also tested for a magnet, and the other methods have spin only where it found one. Wavenumbers are with the slab held still, so by the reduced mass the stretch of a bond to one of its atoms is too low, by up to about half where that atom is much the lighter. Reactants and products are each at their lowest found, and apart, from runs that aren't among those timed here. Atoms count as bonded within 1.22 times the sum of their covalent radii plus 0.1 Å, and hollows of different stacking aren't told apart.", "search": "The learned potential PET-MAD began 18 scans and 40 guesses with the bonds half made, and refined the lowest, which it also tried at 24 other places. Another learned potential climbed from 32 copies of the lowest tops. DFT tried 2 of the lowest paths, and a lower one may exist. Moves between sites and conformers are taken to be faster than the step. One calculator jumped between all these structures, which is the likely cause of any warning on its trajectory's energy.", "known_errors": ["Against 15 barriers of small molecules on Ru, Rh, Ir and NiAl, derived from measurements (three are those of functionals that match molecular beams, one of them RPBE), the mean absolute error was 0.41 eV (46% of the mean size) in rev-vdW-DF2, 0.50 (55%) in r²SCAN+rVV10, 0.35 (39%) in optB88-vdW and 0.16 (18%) in RPBE. On average rev-vdW-DF2 put the 7 from the gas 0.56 eV (77%) too low, the 5 splittings on the surface 0.29 eV (31%) too low and the 3 recombinations 0.28 eV (22%) too high. In rev-vdW-DF2, 29 differences between them of over 0.2 eV (0.87 on average) were 58% off, and 86% had the right sign. So rev-vdW-DF2 missed our pass mark (0.2 eV and 25%, with differences under 50% off and 85% right in sign). RPBE met it. Trends between faces are barely tested. No measured case had a halogen, a precursor or a large ligand, or was on Mo or a silicide.", "A random 162 steps were searched again on PET-MAD alone, about three times as hard and from another seed. In rev-vdW-DF2 its top was over 0.1 eV lower (about 14% of a typical barrier) in 24, and that much higher in 11. Only 10 of the lower ones were converged saddles that lead to the products, and those were at most 0.5 eV lower.", "As a test of the program alone, VASP made r²SCAN+rVV10 single points on the same structures for 1099 steps of smaller fragments without spin. Its barriers differed from our DFT code's by a mean 0.004 eV (0.6% of their mean size), and by at most 0.03."], "outcome": "The top is a saddle that was converged on DFT's forces, with a negative curvature along its mode. DFT relaxations from its two sides gave the structures before and after it. Those could stop at 0.05 eV/Å, so either may be a shelf and no true minimum.", "top_above_the_reactants_eV": {"rev-vdW-DF2": 0.84, "r²SCAN+rVV10": 0.83, "optB88-vdW": 0.9, "RPBE": 0.87, "range": "0.07 eV, 8% of their mean size (0.07 eV without RPBE)"}, "reaction_energy_eV": {"rev-vdW-DF2": 0.17, "r²SCAN+rVV10": 0.09, "optB88-vdW": 0.24, "RPBE": 0.21, "range": "0.15 eV, 85% of their mean size (0.15 eV without RPBE)", "signs": "agree"}, "rates": {"about": "By transition-state theory, at kT/h over the highest in free energy of the top and the two sides, with no tunnelling, diffusion or count of equivalent paths. Where two fragments meet, a constant is per site, and is to be multiplied by both coverages. The adsorbate's atoms vibrate harmonically on a rigid slab, with imaginary modes and those under 50 cm⁻¹ raised to that, which understates the entropy of what is loosely bound.", "°C": [200, 300, 400], "forward": {"rev-vdW-DF2_zero_point_change_to_the_top_eV": -0.13, "rev-vdW-DF2_prefactor_over_the_top_at_300_°C_per_s": "1.0e+13", "log10_rate_constant_per_s": {"rev-vdW-DF2": [5.4, 6.8, 7.7], "r²SCAN+rVV10": [5.6, 6.9, 7.9], "optB88-vdW": [4.7, 6.2, 7.3], "RPBE": [5.0, 6.5, 7.5], "range": [0.9, 0.7, 0.6], "range_without_RPBE": [0.9, 0.7, 0.6]}}, "backward": {"rev-vdW-DF2_zero_point_change_to_the_top_eV": 0.0, "rev-vdW-DF2_prefactor_over_the_top_at_300_°C_per_s": "7.7e+12", "log10_rate_constant_per_s": {"rev-vdW-DF2": [5.7, 7.0, 7.9], "r²SCAN+rVV10": [5.0, 6.4, 7.4], "optB88-vdW": [5.8, 7.1, 8.0], "RPBE": [5.8, 7.1, 8.0], "range": [0.8, 0.7, 0.6], "range_without_RPBE": [0.8, 0.7, 0.6]}}}, "in_rev-vdW-DF2": {"apart": {"CHCHCCH*": "C to 2 Ir (×3); C to 1 Ir", "CHCCHC*": "C to 3 Ir; C to 1 Ir; C to 2 Ir (×2)", "H*": "H to 2 Ir"}, "along_the_path": {"before": {"eV_against_the_top_on_the_structures_mesh": -0.82, "parting_C6–H7_Å": 1.1, "bonded": "C to 2 Ir (×3); C to 1 Ir"}, "top": {"eV_against_the_top_on_the_structures_mesh": 0.0, "parting_C6–H7_Å": 1.49, "bonded": "C to 2 Ir (×2); C to 1 Ir; C to 3 Ir; H to 1 Ir"}, "after": {"eV_against_the_top_on_the_structures_mesh": -0.66, "parting_C6–H7_Å": 2.87, "bonded": "C to 2 Ir (×2); C to 1 Ir; C to 3 Ir; H to 2 Ir"}}, "at_the_top": {"bonds_to_the_slab_Å": {"C1–Ir(s)": [2.11, 2.13], "C3–Ir(s)": [2.02, 2.17], "C4–Ir(s)": [2.19], "C6–Ir(s)": [2.02, 2.03, 2.5], "H7–Ir(s)": [1.69]}, "own_bonds_Å": {"C1–H2": 1.1, "C1–C3": 1.45, "C3–C4": 1.44, "C4–H5": 1.1, "C4–C6": 1.47}, "bader_charge_e": -0.61, "bader_charges_e": {"C1": -0.22, "H2": 0.08, "C3": -0.22, "C4": -0.05, "H5": 0.09, "C6": -0.3, "H7": 0.02}, "work_function_eV": {"clean": 5.81, "with_it": 5.21}, "d_band_centre_of_the_bonded_atoms_when_clean_eV": -2.02, "largest_move_of_a_slab_atom_Å": 0.27, "wavenumbers_cm-1": "795i 214 337 351 427 460 474 487 573 620 656 734 809 991 1065 1087 1200 1333 1850 2997 3034", "structure_Å": "C1 0.00 0.00 1.56; H2 -0.04 -0.50 2.53; C3 0.10 1.44 1.45; C4 -0.54 2.61 1.99; H5 -1.21 2.62 2.86; C6 -0.20 3.86 1.29; H7 -1.18 4.84 1.84; Ir(s) -1.39 -0.66 0.08; Ir(s) 1.31 -0.72 0.06; Ir(s) -1.47 2.07 0.09; Ir(s) 1.41 1.96 0.00; Ir(s) -1.53 4.92 0.19; Ir(s) 1.25 4.67 0.14"}}, "run_times": ["a search for a fragment's poses with the learned potential PET-MAD (87 atoms): 929 s on 16 vCPUs (Intel Xeon).", "a search for a step's saddles with the learned potential PET-MAD (87 atoms): 643 s on 16 vCPUs (Intel Xeon).", "rev-vdW-DF2 search for a saddle and its ends in our DFT code, with the learned potential PET-MAD choosing the steps (87 atoms): 1,705 s on 16 vCPUs (Intel Xeon).", "rev-vdW-DF2 relaxation of a slab in our DFT code (80 atoms): 58 s on 16 vCPUs (Intel Xeon).", "rev-vdW-DF2 single point on a slab in our DFT code, with a search for lower electronic states, 3 runs (80 to 87 atoms): 29 to 641 s each on 16 vCPUs (AMD EPYC).", "r²SCAN+rVV10 single point on a slab in our DFT code, with a search for lower electronic states, 2 runs (80 to 87 atoms): 193 to 227 s each on 16 vCPUs (AMD EPYC).", "optB88-vdW single point on a slab in our DFT code, with a search for lower electronic states, 2 runs (80 to 87 atoms): 49 to 144 s each on 16 vCPUs (AMD EPYC, Intel Xeon).", "RPBE single point on a slab in our DFT code, with a search for lower electronic states, 2 runs (80 to 87 atoms): 56 to 64 s each on 16 vCPUs (AMD EPYC).", "searches for saddles and their ends with a learned potential, and not DFT (87 atoms): 18 s on one shared H100.", "rev-vdW-DF2 force constants of an adsorbate by finite differences in our DFT code, 2 runs (87 atoms): 887 to 1,127 s each on 16 vCPUs (Intel Xeon)."]}